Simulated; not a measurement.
{"formula": "K3Si(NO3)F6", "space_group": "P6_3/mmc", "property": "Seebeck coefficient against doping and temperature", "of": {"carriers": "holes"}, "method": {"name": "Boltzmann equation at a constant relaxation time, on r²SCAN's bands with spin–orbit coupling", "program": "The DFT code and BoltzTraP2 26.3.1", "known_error": "In our only tests with gaps over 1 eV in r²SCAN, on three oxides and TiCoSb, whose gaps reach 2.2 eV, it fell short of all 14 measured coefficients, typically by a third. Our checks add no k-points between the lines that a note describes, so a value can occasionally be off by several times what they show, above all where many bands cross near an edge, as in a supercell."}, "notes": ["Each mass is that of one parabolic band with as many holes and the same conductivity or Seebeck coefficient.", "While one sign of carrier conducts, the coefficient depends on how the relaxation time changes with energy, and not on its length. The second set of values has scattering in proportion to the density of states, which in doped crystals missed measurements by more, nearly always falling short, and sometimes had the wrong sign.", "The highest power factor is sought among the dopings of 10¹⁷ to 10²¹ per cm³ that give the coefficient the carriers' own sign, and leave the Fermi level within 0.5 eV of the gap.", "Doping only moves the Fermi level in the static crystal's bands, which is crude at 10²¹ per cm³. Phonon drag and polarons are left out, and whether the crystal can be so doped or so heated isn't calculated.", "The remaining notes are on the crystal's structure and ground state.", "The gap in r²SCAN is typically 20 to 30% too narrow, by our tests."], "caution": "Some of these results are doubtful; see the notes after them.", "structure": {"cell": {"a": 5.588, "c": 14.282}, "sites": [["K", "2b", 0, 0, 0.25], ["K", "4f", "1/3", "2/3", 0.5902], ["Si", "2a", 0, 0, 0], ["N", "2c", "1/3", "2/3", 0.25], ["O", "6h", 0.4629, 0.9258, 0.25], ["F", "12k", 0.1431, 0.2862, 0.0684]], "relaxed_in": "r²SCAN", "starting_structure": "a calculated one from the Materials Project"}, "values": {"net_doping_per_cm3": [1e+18, 1e+19, 1e+20, 1e+21], "seebeck_coefficient_microvolt_per_K": {"300 K": [694, 495, 297, 103], "600 K": [740, 542, 343, 141], "900 K": [759, 561, 362, 158]}, "seebeck_coefficient_with_scattering_by_density_of_states_microvolt_per_K": {"300 K": [678, 480, 281, 81], "600 K": [720, 522, 323, 118], "900 K": [741, 543, 344, 138]}, "seebeck_coefficient_by_axis_microvolt_per_K": {"a": {"300 K": [694, 495, 297, 103], "600 K": [740, 542, 343, 141], "900 K": [759, 561, 362, 158]}, "c": {"300 K": [null, null, null, null], "600 K": [null, null, null, null], "900 K": [null, null, null, null]}}, "conductivity_over_relaxation_time_1e18_per_ohm_m_s": {"300 K": [0.0053, 0.053, 0.52, 4.6], "600 K": [0.0038, 0.038, 0.37, 3.2], "900 K": [0.0027, 0.027, 0.26, 2.3]}, "conductivity_over_relaxation_time_by_axis_1e18_per_ohm_m_s": {"a": {"300 K": [0.0079, 0.079, 0.79, 6.9], "600 K": [0.0057, 0.057, 0.56, 4.8], "900 K": [0.004, 0.04, 0.39, 3.4]}, "c": {"300 K": [null, null, null, null], "600 K": [null, null, null, null], "900 K": [null, null, null, null]}}, "fermi_level_below_the_valence_band_top_eV": {"300 K": [-0.16, -0.1, -0.04, 0.05], "600 K": [-0.36, -0.24, -0.12, 0.01], "900 K": [-0.58, -0.41, -0.23, -0.03]}, "conductivity_mass_in_electron_masses": {"300 K": [5.3, 5.3, 5.4, 6.1], "600 K": [7.4, 7.4, 7.5, 8.7], "900 K": [11, 11, 11, 12]}, "seebeck_mass_in_electron_masses": {"300 K": [4.7, 4.7, 4.6, 3.7], "600 K": [3.4, 3.4, 3.3, 2.8], "900 K": [2.6, 2.6, 2.6, 2.2]}, "highest_power_factor_over_relaxation_time_1e10_W_per_m_K2_s": {"300 K": 6.4, "600 K": 7.2, "900 K": 6.1}, "doping_at_that_power_factor_per_cm3": {"300 K": 4e+20, "600 K": 5e+20, "900 K": 6e+20}, "seebeck_coefficient_at_that_power_factor_microvolt_per_K": {"300 K": 179, "600 K": 196, "900 K": 200}, "gap_of_these_bands_eV": 4.07}, "ground_state": {"method": "r²SCAN", "program": "dft", "energy_above_hull_meV_per_atom": 0, "magnetic_order": "none"}, "notes_on_the_results": {"notes": ["The holes are so heavy that they may hop rather than move in bands, which the calculation assumes.", "The bands have a gap of 4.07 eV, against a gap of 4.07 eV without spin–orbit coupling.", "The sums count the calculated bands' states within 1.2 eV of the band edges, with BoltzTraP2's limit on the Fermi function's argument (fd._FD_XMAX) set to 60. For the second set, our script finds the mean squared velocity at each energy in bins of 0.005 meV, on up to eight randomly shifted k-meshes.", "BoltzTraP2 interpolated the bands from 56 k-points that symmetry leaves distinct, and misses further points near the edges by about 1 meV. The crystal's lattice planes lie up to 14.3 Å apart, so each k-point near a band edge was put on a line of 12 across the zone, at right angles to those planes. As a check, the sums were repeated with lines of half as many, and with a Fourier series that is smoother from one line to the next, each time with other random shifts. That changes the given tables of Seebeck coefficients and conductivities by 5% or less, with a coefficient's size taken as at least 86 μV/K and at most 500. Any that it changes by over 5%, or doesn't give, is null, as is an axis's coefficient wherever its conductivity is. So is any mass or power factor that rests on one, or itself changes by over 10%, or whose best doping isn't settled.", "The values without an axis are for grains of all orientations side by side. It can conduct under 5% as well along c as it does at best, so the coefficient there is of little use."]}, "run_times": {"this_property": ["r²SCAN+SOC single point with band energies, 2 runs (28 atoms, 32 k-points): 15 s (bands at 16 k-points) and 28 s (bands at 20 k-points) on 16 vCPUs (Intel Xeon).", "r²SCAN+SOC single point with band energies (28 atoms, 32 k-points, bands at 46 k-points): 45 s on 16 vCPUs (Intel Xeon).", "BoltzTraP2, band interpolation and Boltzmann transport, 3 runs (28 atoms, 4 bands): from 7 s to 9 s (both of those: 56 irreducible k-points) on 4 vCPUs (AMD EPYC), summing to 24 s.", "Together these used 25 vCPU-minutes."]}}